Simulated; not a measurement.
{"formula": "RuAs2", "space_group": "Pnnm", "property": "relaxed structure and ground state", "method": {"name": "rVV10", "program": "VASP 6.6.1", "in_general": "The crystal is relaxed with density functional theory in VASP, a plane-wave PAW code, using rVV10, a nonlocal van der Waals functional, with spin. DFT starts from a learned potential's guess (PET-MAD or PET-OMat) where that lies near the starting structure, and from the starting structure too where the guess goes far. A few collinear magnetic orders are tried wherever a moment survives, and the relaxation keeps the starting symmetry unless such an order lowers it. All this is at 0 K, for perfectly ordered crystals, without zero-point energy, spin–orbit coupling or a Hubbard U. VASP gives the energies, forces and stresses, and our own optimiser moves the atoms and the cell, with the stress corrected for the finite cutoff."}, "values": {"volume_Å3_per_atom": 17.81, "density_g_per_cm3": 7.8, "formation_energy_eV_per_atom": -0.303, "band_gap_eV": 0.44, "least_direct_gap_eV": 0.74, "magnetic_order": "none"}, "structure": {"cell": {"a": 5.544, "b": 6.314, "c": 3.053}, "sites": [["Ru", "2a", 0, 0, 0], ["As", "4g", 0.1711, 0.366, 0]], "relaxed_in": "rVV10", "starting_structure": "a measured one from the Crystallography Open Database", "before_relaxation": {"space_group": "Pnnm", "cell": {"a": 5.428, "b": 6.183, "c": 2.968}, "sites": [["Ru", "2a", 0, 0, 0], ["As", "4g", 0.17, 0.3666, 0]]}}, "measured": ["Measured at an unlisted temperature: a = 5.428 Å, b = 6.183 Å and c = 2.968 Å (Acta Chemica Scandinavica A 31, 253, 1977; COD 9009914). The relaxed volume is 7.3% larger. In the measured cell, the relaxed fractional coordinates put every atom within 0.01 Å of its measured place."], "notes_on_the_results": {"notes": ["Relaxed RuAs₂: space group Pnnm, 6 atoms in the primitive cell, 17.81 Å³ per atom, 7.80 g/cm³", "Neighbours: Ru has 6 As (2 at 2.50 and 4 at 2.52 Å) and 2 Ru at 3.05 Å [RuAs₆ octahedron, angles 74 to 106°]. As has 3 Ru (1 at 2.50 and 2 at 2.52 Å) and 1 As at 2.54 Å.", "Formation energy: −0.303 eV per atom, from hcp Ru (space group P6_3/mmc) and grey As (space group R-3m).", "Magnetism: no moments survive from a start with parallel spins.", "Band gap (rVV10): 0.44 eV, indirect, from a point near k = (0.5, 0.5, 0.16) to a point near k = (0, 0, 0.25). The least direct gap is 0.74 eV, at a point near k = (0, 0.26, 0.25). Here k is in the reciprocal axes of the conventional cell."]}, "run_times": {"this_calculation": ["VASP, rVV10 single point, 3 runs (6 atoms): from 25 s (54 k-points, spin-polarised, light settings) to 49 s (200 k-points) on 16 vCPUs (AMD EPYC), summing to 2.0 min.", "The learned potential PET-OMat, finite-difference Hessian to precondition DFT's relaxation (6 atoms): 8 s on 4 vCPUs (Intel Xeon).", "VASP, rVV10 relaxation (6 atoms, 90 k-points, 4 steps): 80 s on 16 vCPUs (AMD EPYC).", "VASP, rVV10 single point with band energies (6 atoms, 200 k-points, bands at 302 k-points): 1.9 min on 16 vCPUs (Intel Xeon).", "Together these used 85 vCPU-minutes."]}}